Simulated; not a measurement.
{"material": "amorphous Hf₅₃W₂₈Ge₁₂Ti₇ oxide", "nominal_atomic_percent": {"Ge": 3.66, "Hf": 16.16, "O": 69.51, "Ti": 2.13, "W": 8.54}, "how_its_cells_were_made": "The learned potential PET-MAD-S 1.6 cooled 6 melts of about 100 atoms (starting temperature 4300 to 4500 K) at 95 to 99 K/ps, with its pressure corrected to DFT's, to 45% of their starting temperature, and then to 300 K in a few ps. VASP, in r²SCAN+rVV10 without spin, then relaxed each glass's atoms and volume at 0 K. Springs kept the hot anions from pairing. So fast a quench leaves more disorder than a real glass has, and the composition may really crystallise or unmix.", "cell": "Number 1 of 6. One cell's values scatter about the glass's.", "atoms_in_the_cell": {"Ge": 4, "Hf": 16, "O": 68, "Ti": 2, "W": 8}, "structure": {"method": "A learned potential's quench, last relaxed in r²SCAN+rVV10 by our DFT code.", "cubic_cell_side_angstrom": 10.829, "positions_angstrom": {"Ge": [[5.07, 4.55, 0.23], [4.84, 4.1, 3.11], [10.65, 0.88, 8.78], [1.36, 8.07, 7.03]], "Hf": [[3.84, 6.88, 9.26], [4.39, 8.41, 5.17], [3.2, 4.54, 6.18], [7.55, 8.43, 4.18], [4.25, 10.33, 10.61], [10.12, 6.5, 5.03], [7.34, 0.9, 9.18], [1.74, 9.48, 3.86], [9.68, 10.16, 6.16], [6.47, 9.17, 7.65], [4.09, 1.04, 3.41], [4.65, 7.37, 1.72], [7.79, 5.59, 2.55], [1.99, 6.19, 3.2], [6.24, 5.76, 5.65], [5.44, 3.75, 8.17]], "O": [[0.6, 7.54, 3.9], [6.92, 5.34, 7.48], [4.27, 6.39, 5.58], [0.26, 9.4, 7.2], [7.77, 9.98, 2.76], [0.12, 0.87, 1.4], [4.76, 9.74, 6.77], [0.03, 2.36, 5.02], [9.31, 1.56, 9.72], [10.78, 10.5, 4.49], [2.35, 8.5, 5.62], [7.91, 2.31, 5.48], [10.74, 10.18, 9.56], [2.1, 10.74, 0.07], [10.78, 3.27, 0.11], [1.1, 5.54, 1.56], [7.69, 7.64, 10.51], [1.83, 5.15, 4.82], [9.8, 5.31, 3.23], [5.65, 7.57, 8.67], [8.78, 4.42, 1.04], [3.75, 3.05, 3.94], [10.28, 1.21, 7.12], [6.07, 5.28, 9.71], [0.6, 3.06, 2.72], [9.66, 8.92, 0.79], [9.67, 4.64, 5.91], [7.44, 2.97, 10.04], [4.42, 0.39, 1.5], [9.76, 3.51, 8.31], [7.69, 10.4, 5.17], [1.19, 9.27, 1.96], [2.63, 2.54, 0.97], [3.86, 5.88, 0.23], [3.94, 5.58, 2.83], [9.27, 8.35, 5.35], [5.32, 3.44, 1.57], [3.76, 9.99, 4.06], [3.73, 5.29, 8.01], [6.16, 1.59, 3.27], [6.17, 1.89, 7.97], [4.82, 1.08, 5.45], [6.36, 7.98, 5.91], [5.2, 4.09, 6.07], [5.99, 10.22, 9.37], [8.82, 5.4, 9.52], [6.39, 4.65, 3.81], [4.56, 3.34, 9.89], [3.09, 7.88, 3.01], [0.38, 6.69, 6.71], [8.12, 7.56, 2.37], [3.64, 2.72, 7.31], [5.98, 8.88, 1.08], [3.82, 8.39, 10.82], [1.23, 1.82, 9.25], [1.07, 7.8, 10.46], [1.98, 0.75, 3.36], [3.75, 0.37, 8.81], [7.95, 6.37, 4.58], [9.06, 1.48, 3.19], [2.56, 7.93, 8.25], [7.78, 10.73, 0.21], [5.65, 7.93, 3.54], [8.11, 10.49, 7.78], [2.31, 0.48, 6.39], [8.08, 7.72, 7.89], [6.15, 5.94, 1.4], [1.3, 3.78, 6.97]], "Ti": [[10.64, 4.38, 1.85], [0.24, 1.39, 3.38]], "W": [[7.44, 6.56, 9.09], [7.62, 1.19, 4.2], [9.11, 3.6, 10.06], [10.53, 3.23, 6.55], [0.54, 9.28, 0.28], [1.35, 1.65, 0.3], [3.85, 0.89, 7.01], [7.77, 9.2, 1.1]]}}, "density": {"method": "The volume that VASP's r²SCAN+rVV10 gave after the learned potential's quench.", "known_error": "It was 4% from the measured density (root mean square) in 45 oxide glasses and dense films.", "g_per_cm3": 7.58}, "thermal_conductivity": {"method": "Calculated by the harmonic theory of Allen and Feldman, in r²SCAN+rVV10 without spin, by our plane-wave PAW DFT code. That relaxed the cell's atoms again at its volume, to 0.003 eV/Å, and found its force constants by perturbation theory, at 500 eV and Γ. They were interpolated to 4×4×4 wavevectors, with the long-ranged forces of the Born charges. A mode's diffusivity sums its couplings to the others by the heat flux, and we gave that sum's delta function a Gaussian's standard deviation of 1.1 meV, which is four spacings of the lower half of the modes. The modes have Bose–Einstein statistics, and the structure is frozen at every temperature. Anharmonicity, the long free paths of sound waves, any electrons' heat and a film's interfaces are left out.", "known_error": "It usually reads low, and it failed its check on films. For about 55 bulk oxide glasses at room temperature, it gave a median 0.8 of the measured value, and 0.65 to 1.1 for eight in ten. About a quarter of those were measured as diffusivities, which we multiplied by our own heat capacities. For 19 oxide and nitride films the median was 0.8 too, but that range was 0.5 to 1.6, and it predicted the changes between one laboratory's films no better than assuming none. In–Zn and In–Ga–Zn oxides read 0.45 to 0.75, and no oxide of Hf or Zr could be checked. Other temperatures are nearly unchecked, and the cold values can be much lower still, as Si₃N₄'s was at 100 K.", "at_300_k_w_per_m_k": 0.693, "along_x_y_and_z_at_300_k_w_per_m_k": [0.641, 0.652, 0.786], "by_temperature_w_per_m_k": {"100 K": 0.358, "150 K": 0.484, "200 K": 0.575, "250 K": 0.643, "300 K": 0.693, "400 K": 0.759, "500 K": 0.797, "600 K": 0.82}}, "dielectric_response": {"method": "Perturbation theory in r²SCAN+rVV10 by our DFT code, on a shifted 2×2×2 mesh, with the ions' part from the harmonic modes at Γ. One soft mode can dominate that part in a cell.", "known_error": "These weren't themselves checked against measurements. In 356 oxide cells both constants were a median 2% above those of a method in VASP, whose static constant erred by about 25% against measured oxides. That one was 1.6 to 1.8 times too high for five of nine films with much La or Zr, and only 0.4 to 0.6 of the four highest measured constants, those of Nb₂O₅, SrTa₂O₆, LaLuO₃ and a bismuth borate.", "electronic_dielectric_constant": 4.23, "static_dielectric_constant": 17.7, "mean_born_charges_e": {"Ge": 3.74, "Hf": 5.07, "O": -2.27, "Ti": 5.2, "W": 5.98}}, "run_times": ["r²SCAN+rVV10 relaxation, perturbation theory with a field and Allen–Feldman sums in our DFT code (98 atoms): 814 s on 16 vCPUs (AMD EPYC)."]}